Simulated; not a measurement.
{"formula": "La2MgTiO6", "space_group": "P2_1/c", "property": "an insulator's quasiparticle gap, with spin–orbit coupling", "method": {"name": "G₀W₀ with spin–orbit coupling, starting from the crystal as relaxed in r²SCAN", "program": "dft", "run_in": "G₀W₀ with spin–orbit coupling", "as_run": ["G₀W₀ from r²SCAN, by the DFT code, on the structure that r²SCAN relaxed in the DFT code, with the screening's full dependence on frequency and without phonons. Each band edge is then moved as spin–orbit coupling moves it in r²SCAN. G₀W₀'s gap includes the effect of the self-energy's off-diagonal terms."], "by_quantity": ["band gap, least direct gap: G₀W₀ from r²SCAN, plus r²SCAN's shift by spin–orbit coupling"], "in_general": "One step of many-body perturbation theory corrects the band edges, usually r²SCAN's. With elements beyond Ni, each then moves as spin–orbit coupling moves it in r²SCAN. Excitons and phonons are left out. On 23 heavy-atom crystals it missed measured gaps by 0.2 eV on average and 0.9 at worst, mostly too wide. Beyond those, CsF's was 0.8 too narrow. Those tests extrapolated the basis, where this calculation takes the DFT code's correction for it, and their errors needn't hold where compact d or f levels form a band edge. None of these tests had the self-energy's off-diagonal terms. The DFT code calculates the quasiparticle levels, and r²SCAN's with and without the coupling. Our own scripts extrapolate the first in k-points, apply the DFT code's correction for the incomplete basis and the effect of its off-diagonal terms, interpolate them onto the crystal's denser bands, and add the coupling's effect.", "caveats": ["No parameter was fitted to measurement, but r²SCAN is G₀W₀'s usual start here because it came nearest to measured gaps in tests, which may have included this crystal."]}, "caution": "Some of these results are doubtful; see the notes after them.", "structure": {"cell": {"a": 5.558, "b": 5.588, "c": 9.624, "beta": 125.19}, "sites": [["La", "4e", 0.2562, 0.0323, 0.7495], ["Mg", "2a", 0, 0, 0], ["Ti", "2d", 0.5, 0, 0.5], ["O", "4e", 0.1795, 0.0172, 0.257], ["O", "4e", 0.2632, 0.7084, 0.0403], ["O", "4e", 0.3342, 0.221, 0.042]], "relaxed_in": "r²SCAN", "starting_structure": "a measured one from the Crystallography Open Database"}, "values": {"band_gap_by_G₀W₀_plus_r²SCAN's_shift_by_spin–orbit_coupling_in_eV": 5.21, "least_direct_gap_by_G₀W₀_plus_r²SCAN's_shift_by_spin–orbit_coupling_in_eV": 5.21, "excess_of_the_least_direct_gap_over_the_band_gap_by_G₀W₀_plus_r²SCAN's_shift_by_spin–orbit_coupling_in_eV": 0}, "notes_on_the_results": {"notes": ["G₀W₀ from r²SCAN, by the DFT code, on the structure that r²SCAN relaxed in the DFT code, with the screening's full dependence on frequency and without phonons. Each band edge is then moved as spin–orbit coupling moves it in r²SCAN. G₀W₀'s gap includes the effect of the self-energy's off-diagonal terms.", "Band gap in G₀W₀, with spin–orbit coupling: 5.21 eV, direct, at Γ. Other k-points, in another valley or along a flat band, lie so near an edge in energy that whether the gap is direct is too close to tell. Without the coupling the band gap is 5.22 eV. The steps and the error that follow are of that gap.", "In r²SCAN, G₀W₀'s two edge states lie 3.68 eV apart. With bare exact exchange in place of r²SCAN's exchange and correlation they would lie 16.3 eV apart, so screening and the bands' mixing together take back 11.1 eV. The quasiparticles' weights Z are 0.76 at the top and 0.76 at the bottom.", "Convergence: 32 k-points, with the screening and the empty bands cut off at 100 eV, give an unconverged 5.40 eV between the two states that form the edges once the basis is corrected, but before the bands mix. Extrapolating the mesh, from 8 and 32 points, changes that by 0.00 eV. The DFT code's own correction for the incomplete basis, taken from two further runs on that finer mesh, one without it and one with it and with the program's own choice of bands and screening cutoff, changes it by −0.09 eV. The self-energy's off-diagonal terms, which let the bands mix, are from one more run on that mesh, with more bands, and change the gap by −0.09 eV. The numerical error is about ±0.26 eV, mostly from the basis. That error's share from the basis isn't measured for this crystal, but is taken as 40% of the correction, and at least 0.25 eV. That of the mixing is taken as 1% of the gap.", "r²SCAN can mix the empty f levels of La with the d levels, which the off-diagonal terms can undo. The weights Z, the gaps between the same states and any remark on the bands' order are for the states before they mix. The compact d and f levels of La and Ti converge very slowly with the basis in GW, so where they form a band edge, the gap rests on the DFT code's correction for that basis, and may be off by a few tenths of an eV. But its accuracy isn't established for Ti, where the error may be larger.", "The self-energy's off-diagonal terms, which G₀W₀ usually leaves out, are included here."], "on_the_method": {"caveats": ["r²SCAN can mix the empty f levels of La with the d levels, which the off-diagonal terms can undo. The weights Z, the gaps between the same states and any remark on the bands' order are for the states before they mix. The compact d and f levels of La and Ti converge very slowly with the basis in GW, so where they form a band edge, the gap rests on the DFT code's correction for that basis, and may be off by a few tenths of an eV. But its accuracy isn't established for Ti, where the error may be larger.", "The self-energy's off-diagonal terms, which G₀W₀ usually leaves out, are included here.", "The numerical error is about ±0.26 eV, mostly from the basis. That error's share from the basis isn't measured for this crystal, but is taken as 40% of the correction, and at least 0.25 eV. That of the mixing is taken as 1% of the gap."], "uncertainty_of_the_calculation": {"band gap": "0.26 eV"}}}, "run_times": {"this_calculation": ["G₀W₀@r²SCAN quasiparticle energies with their ground state (20 atoms, 8 k-points, 635 bands, 100 eV screening cutoff): 6.2 min on 4 vCPUs (Intel Xeon).", "G₀W₀@r²SCAN quasiparticle energies with their ground state (20 atoms, 32 k-points, 635 bands, 100 eV screening cutoff): 12 min on 16 vCPUs (AMD EPYC).", "G₀W₀@r²SCAN quasiparticle energies without the basis correction, with their ground state (20 atoms, 32 k-points, 635 bands, 100 eV screening cutoff): 8.9 min on 4 vCPUs (Intel Xeon).", "G₀W₀@r²SCAN quasiparticle energies with the basis correction, with their ground state (20 atoms, 32 k-points, 472 bands, 100 eV screening cutoff): 2.9 min on 4 vCPUs (Intel Xeon).", "G₀W₀@r²SCAN quasiparticle energies with the basis correction and off-diagonal terms, with their ground state (20 atoms, 32 k-points, 597 bands, 100 eV screening cutoff): 28 min on 4 vCPUs (Intel Xeon).", "r²SCAN single point with band energies (20 atoms, 36 k-points, bands at 8 k-points): 36 s on 4 vCPUs (Intel Xeon).", "r²SCAN+SOC single point with band energies (20 atoms, 36 k-points, with a search for the band edges over many further k-points): 3.1 min on 16 vCPUs (AMD EPYC).", "Together these used 7.2 vCPU-hours."]}}